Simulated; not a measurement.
{"formula": "SrBiBS4", "space_group": "C2/m", "property": "Bader charges", "method": {"name": "r²SCAN+rVV10, with Bader's analysis of the density", "program": "our DFT code", "known_error": "In our tests on over 100 crystals, our DFT code's and VASP's mean charges of an element differed by 0.01 e in the median, and by about 0.3 e at most, in perchlorates, where our DFT code's match a calculation with all the electrons."}, "notes": ["Sites are numbered by element in the order of the structure's list, and are given only where an element's atoms differ by 0.05 e or more.", "A Bader charge is not an oxidation state: in a salt it's usually smaller, and in an alloy it also counts how the atoms share the space.", "Our own script averages the atoms' charges, and gives any maximum of the density on a bond between two like atoms of a non-metal or metalloid to those atoms.", "The values leave out spin–orbit coupling.", "The remaining notes are on the crystal's structure and ground state.", "Without spin–orbit coupling, the gap in r²SCAN+rVV10 of a compound of Pb, Bi or Po can be far wider than the real one, as it is in PbTe and Bi₂Te₃.", "With spin–orbit coupling a gap in r²SCAN+rVV10 is usually too narrow, so it needn't be nearer the real one than the gap without."], "values": {"mean_charges_e": {"Sr": 1.59, "Bi": 1.3, "B": 1.81, "S": -1.18}, "charges_of_unlike_sites_e": {"S1": -1.26, "S2": -1.1, "S3": -1.17}, "mean_basin_volumes_Å3": {"Sr": 19.4, "Bi": 23.2, "B": 3.8, "S": 28.7}}, "structure": {"cell": {"a": 14.269, "b": 6.168, "c": 7.489, "beta": 102.11}, "sites": [["Sr", "4i", 0.1836, 0, 0.1862], ["Bi", "4i", 0.4605, 0, 0.2421], ["B", "4i", 0.1058, 0, 0.6533], ["S", "4i", 0.0343, 0, 0.8241], ["S", "4i", 0.3383, 0, 0.9432], ["S", "8j", 0.1411, 0.2518, 0.5661]], "relaxed_in": "r²SCAN+rVV10", "starting_structure": "a calculated one, made by putting other elements into a structure from the Materials Project or the Crystallography Open Database and relaxing it with the learned potential PET-OMat"}, "ground_state": {"method": "r²SCAN+rVV10", "program": "our DFT code", "energy_above_hull_meV_per_atom": 19, "magnetic_order": "none"}, "run_times": {"this_property": ["Our DFT code, r²SCAN+rVV10 single point with Bader charges (14 atoms, 120 k-points): 12 s on 16 vCPUs (AMD EPYC)."]}}